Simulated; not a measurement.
{"formula": "Cu12Al3Ge", "space_group": "P4/mmm", "property": "plasma frequency and Fermi velocity", "method": {"name": "r²SCAN", "program": "The DFT code and BoltzTraP2 26.3.1", "known_error": "In our tests on 28 metals, its plasma frequencies missed the measured ones by 13% in the median and were mostly too high, most of all in the magnets Fe and FeSn, at 1.7 and 2.6 times the measured."}, "notes": ["BoltzTraP2 interpolated the bands from 4563 irreducible k-points. The sums over the Fermi surface are at 300 K, without spin–orbit coupling. The plasma frequency is Drude's, unscreened. All electrons are taken to have one mean free path λ, which isn't calculated. Correlations that make electrons heavier are left out."], "structure": {"cell": {"a": 3.648, "c": 14.589}, "sites": [["Cu", "1a", 0, 0, 0], ["Cu", "1b", 0, 0, 0.5], ["Cu", "2g", 0, 0, 0.2503], ["Cu", "4i", 0, 0.5, 0.1247], ["Cu", "4i", 0, 0.5, 0.3742], ["Al", "1c", 0.5, 0.5, 0], ["Al", "2h", 0.5, 0.5, 0.2489], ["Ge", "1d", 0.5, 0.5, 0.5]], "relaxed_in": "r²SCAN", "starting_structure": "a calculated one from the Alexandria database"}, "values": {"plasma_frequency_eV": 7.61, "rms_fermi_velocity_1e5_m_per_s": 9.96, "resistivity_times_mean_free_path_1e-16_ohm_m2": 8.68, "lowest_plasma_frequency_eV": 7.3, "highest_plasma_frequency_eV": 7.77, "resistivity_times_mean_free_path_along_best_axis_1e-16_ohm_m2": 8.3, "resistivity_times_mean_free_path_along_worst_axis_1e-16_ohm_m2": 9.57}, "ground_state": {"method": "r²SCAN", "program": "dft", "energy_above_hull_meV_per_atom": 20, "magnetic_order": "none"}, "notes_on_the_results": {"notes": ["The plasma frequency is 7.77 eV in the ab plane and 7.30 along c, with a root mean square of 7.61. On their own k-mesh, these sums have 0.27 states per eV and atom at the Fermi level.", "The resistivity times λ is 8.30 × 10⁻¹⁶ Ω m² in the ab plane and 9.57 along c, with a harmonic mean of 8.68."]}, "run_times": {"this_property": ["r²SCAN single point with band energies, 21 runs (16 atoms, 256 k-points): from 7 s (bands at 112 k-points) to 47 s (bands at 570 k-points) on 16 vCPUs, summing to 10 min.", "BoltzTraP2, band interpolation and Boltzmann transport, 5 runs (16 atoms): from 12 s (8 bands, 56 irreducible k-points) to 50 s (9 bands, 1,710 irreducible k-points) on 4 vCPUs (Intel Xeon), summing to 2.4 min.", "BoltzTraP2, band interpolation and Boltzmann transport (16 atoms, 9 bands, 4,563 irreducible k-points): 91 s on 32 vCPUs (AMD EPYC).", "Together these used 3.8 vCPU-hours."]}}